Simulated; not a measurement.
{"formula": "Ga4SbAs3", "space_group": "P-43m", "property": "core-level binding energy in X-ray photoemission", "of": {"line": "As 3d5/2"}, "method": {"name": "HSE06 without the valence electrons' spin–orbit coupling, with a core electron taken out of one atom in a supercell of 32 atoms, and the valence electrons relaxed (ΔSCF)", "program": "dft", "known_error": "In our tests without moments, this calculation in HSE06 put 15 measured lines of elements past Ti too low by 0.4 to 2.8 eV, so only differences between one element's crystals should be set against measurements."}, "notes": ["The hole leaves the supercell charged. The DFT code adds 0.18 eV for its periodic images, with the electrons' permittivity of 13.0 that it gives in r²SCAN.", "Counted from the valence band's top, an energy tells as much of that top as of the atom's charge, and a spectrum that is counted from the Fermi level would lie higher.", "If the valence band's top is mainly of the p states of Sb, spin–orbit coupling would raise it, and the energy with it, by tenths of an eV.", "The energies are the calculation's own, with no measured line to set their scale. In the supercell, the DFT code's search for a lower state of the electrons was off. Satellites, vibrations and surfaces are left out.", "The remaining notes are on the crystal's structure and ground state.", "With spin–orbit coupling a gap in r²SCAN+rVV10 is usually too narrow, so it needn't be nearer the real one than the gap without."], "caution": "The crystal's structure or ground state is in some doubt; see the notes after the results.", "values": {"binding_energy_from_the_valence_band_top_eV": 40.23, "counted_from": "the valence band's top"}, "structure": {"cell": {"a": 5.764}, "sites": [["Ga", "4e", 0.2584, 0.2584, 0.2584], ["Sb", "1a", 0, 0, 0], ["As", "3c", 0, 0.5, 0.5]], "relaxed_in": "r²SCAN+rVV10", "starting_structure": "an ordered model of a disordered alloy, made by putting other elements into a structure from the Materials Project or the Crystallography Open Database and relaxing it with the learned potential PET-OMat"}, "ground_state": {"method": "r²SCAN+rVV10", "program": "dft", "energy_above_hull_meV_per_atom": 29, "magnetic_order": "none"}, "notes_on_the_results": {"notes": ["The same calculation in plain r²SCAN gives 41.31 eV. Part of that difference is the core's own, and alike in all of the element's crystals.", "The remaining notes are on the crystal's structure and ground state.", "In r²SCAN+rVV10, a gap as narrow as this crystal's is often half the real one, or less."]}, "run_times": {"this_property": ["HSE06 single point (8 atoms, 108 k-points): 19 s on 16 vCPUs (AMD EPYC).", "r²SCAN DFPT permittivity and Born charges with their ground state (8 atoms, 256 k-points, further k-points of its own for the field's response): 22 s on 16 vCPUs (AMD EPYC).", "pydefect, image-charge correction: 2 s on 4 vCPUs (AMD EPYC).", "HSE06 ΔSCF core-level binding energy from a ground state and a spin-polarised core-hole run (32 atoms, 3×3×3 k-mesh): 10 min on 32 vCPUs (AMD EPYC).", "r²SCAN+rVV10 single point (8 atoms, 108 k-points): 8 s on 4 vCPUs (AMD EPYC).", "r²SCAN single point (8 atoms, 108 k-points): 7 s on 4 vCPUs (AMD EPYC).", "r²SCAN ΔSCF core-level binding energy from a ground state and a spin-polarised core-hole run (32 atoms, 3×3×3 k-mesh): 62 s on 16 vCPUs (AMD EPYC).", "Together these used 5.9 vCPU-hours."]}}